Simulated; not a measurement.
{"formula": "La2Ni3ZnSn4", "space_group": "P-4m2", "property": "plasma frequency and Fermi velocity", "method": {"name": "r²SCAN", "program": "The DFT code and BoltzTraP2 26.3.1", "known_error": "In our tests on 28 metals, its plasma frequencies missed the measured ones by 13% in the median and were mostly too high, most of all in the magnets Fe and FeSn, at 1.7 and 2.6 times the measured."}, "notes": ["BoltzTraP2 interpolated the bands from 252 irreducible k-points. The sums over the Fermi surface are at 300 K, without spin–orbit coupling. The plasma frequency is Drude's, unscreened. All electrons are taken to have one mean free path λ, which isn't calculated. Correlations that make electrons heavier are left out."], "structure": {"cell": {"a": 4.457, "c": 10.495}, "sites": [["La", "2g", 0, 0.5, 0.248], ["Ni", "1a", 0, 0, 0], ["Ni", "2g", 0, 0.5, 0.6226], ["Zn", "1b", 0.5, 0.5, 0], ["Sn", "1c", 0.5, 0.5, 0.5], ["Sn", "1d", 0, 0, 0.5], ["Sn", "2g", 0, 0.5, 0.8635]], "relaxed_in": "r²SCAN", "starting_structure": "a calculated one from the Alexandria database"}, "values": {"plasma_frequency_eV": 4.32, "rms_fermi_velocity_1e5_m_per_s": 5.66, "resistivity_times_mean_free_path_1e-16_ohm_m2": 15.8, "lowest_plasma_frequency_eV": 3.4, "highest_plasma_frequency_eV": 4.72, "resistivity_times_mean_free_path_along_best_axis_1e-16_ohm_m2": 13.1, "resistivity_times_mean_free_path_along_worst_axis_1e-16_ohm_m2": 26.8}, "ground_state": {"method": "r²SCAN", "program": "dft", "energy_above_hull_meV_per_atom": 34, "magnetic_order": "none"}, "notes_on_the_results": {"notes": ["The plasma frequency is 4.72 eV in the ab plane and 3.40 along c, with a root mean square of 4.32. On their own k-mesh, these sums have 0.47 states per eV and atom at the Fermi level.", "The resistivity times λ is 13.1 × 10⁻¹⁶ Ω m² in the ab plane and 26.8 along c, with a harmonic mean of 15.8."]}, "run_times": {"this_property": ["r²SCAN single point with band energies (10 atoms, 256 k-points, bands at 50 k-points): 33 s on 4 vCPUs (AMD EPYC).", "r²SCAN single point with band energies, 4 runs (10 atoms, 256 k-points): from 14 s (bands at 105 k-points) to 42 s (bands at 320 k-points) on 16 vCPUs (AMD EPYC), summing to 1.9 min.", "BoltzTraP2, band interpolation and Boltzmann transport, 3 runs (10 atoms, 6 bands): from 3 s (50 irreducible k-points) to 4 s (252 irreducible k-points) on 4 vCPUs (Intel Xeon), summing to 11 s.", "Together these used 34 vCPU-minutes."]}}